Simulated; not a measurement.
{"title": "H₂O(g) → OH* + H*, at the two atoms of one dimer (bare Ge and bare Sn) on Ge(001)-2×1", "sort": "dissociative adsorption", "process": "epitaxy on Ge from the vapour, or its doping, pretreatment or contamination", "equation": "H₂O(g) → OH* + H*", "surface": "Ge(001)-2×1: rows of dimers, eight to a cell. It is clean. The site is the two atoms of one dimer (Ge and Sn), which are bare. In the equation, * marks a group on the surface.", "molecules": ["water"], "series": [{"series": "dissociative adsorption, as the site's atoms change (reaction: H₂O(g) → OH* + H*; crystal: Ge; face: (001)-2×1; cover of the other sites: none; site: the two atoms of one dimer)", "what_changes": "the site's atoms", "here": "at the two atoms of one dimer (bare Ge and bare Sn)"}, {"series": "dissociative adsorption, as the reaction changes (crystal: Ge; face: (001)-2×1; cover of the other sites: none; at the two atoms of one dimer (bare Ge and bare Sn))", "what_changes": "the reaction", "here": "H₂O(g) → OH* + H*"}, {"series": "dissociative adsorption, as the cover of the other sites changes (reaction: H₂O(g) → OH* + H*; crystal: Ge; face: (001)-2×1; at the two atoms of one dimer (bare Ge and bare Sn))", "what_changes": "the cover of the other sites", "here": "none"}, {"series": "dissociative adsorption, as the site changes (reaction: H₂O(g) → OH* + H*; crystal: Ge; face: (001)-2×1; cover of the other sites: none; site's atoms: Ge and Sn)", "what_changes": "the site", "here": "at the two atoms of one dimer (bare Ge and bare Sn)"}], "method": {"slab": "The slab has 7 atomic layers, and was built at the bulk's r²SCAN+rVV10 lattice constants. Its lowest two layers are held, as is the underside's ending of H. The top's reconstruction and cover were chosen, and weren't tested against others. For this record DFT relaxed all but the 64 held atoms of the slab's 144 (SnGe₁₁₁H₃₂), in a periodic cell of 16.00 by 16.00 Å at 90° (2.56 nm²) that is 25 Å high.", "dft": "Plane-wave PAW DFT in our DFT code, with a cutoff of 540 eV (around which the plane waves fade out), the single k-point (0.25, 0.25), Gaussian smearing of 0.02 eV and a dipole correction. Each gas is one molecule in a box, at the same cutoff. Structures were converged on r²SCAN+rVV10's own forces, to 0.03 eV/Å unless a doubt says otherwise, by our optimiser, in which a learned potential only chooses the next point. Each energy is then a single point with a search for lower electronic states, magnetic ones included. The values in HSE06-D3(BJ), rev-vdW-DF2 and RPBE are such single points on r²SCAN+rVV10's structures, and not those methods' own minima or saddles. RPBE has no dispersion term, so can put a state that dispersion binds, as it does a large adsorbed molecule, far too high.", "search": "Paths were searched with the potential PET-MAD (PET-MAD-S 1.6, learned from r²SCAN without spin), with D3(BJ) added. From 2 choices of reacting atoms it relaxed 195 poses with the bonds half made, tried to climb from 20 of them to saddles, and drove the bonds from 20 other starts, and found 39 paths, repeats included. The choices were of these sorts: OH goes to the Ge atom and H to the Sn atom; OH goes to the Sn atom and H to the Ge atom. Some of those tries were on this slab with its other bare atoms of group IV capped by H, since the potential can let them catch the fragments. A saddle from there was only a first guess on the bare slab. 3 of the lowest paths were then tried in DFT. The record gives one that runs downhill from the gas if there is one, and otherwise the lowest, preferring those without side reactions. Each saddle has a negative curvature in DFT, and was followed down on both sides. A lower path, or another reaction altogether, may exist. Any barrier between the gas and the path's start wasn't searched for in DFT.", "zero_point_terms": "They are harmonic, from the vibrations of 9 atoms at and around the reacting bonds, with all the others held. Each is for r²SCAN+rVV10's own states, and needn't suit a method whose value is between others.", "warnings": "The optimiser's points go through the program's interface for dynamics, which can warn of a trajectory's energy whenever the search jumps to an unrelated structure. A real change of electronic state at a given structure shows against its single point, and is then listed as a doubt."}, "known_errors": ["This sort of step missed our check against measurements. Against 3 measured activation energies of hydrides' and HCl's sticking on Si(001) and Ge(001), with zero-point terms added and the lowest of our mechanisms for each, r²SCAN+rVV10 was off by 0.33 eV on average (98% of their mean size), and too low in each. On the same structures the error was 0.26 eV (77%) in HSE06-D3(BJ), 0.21 eV (62%) in rev-vdW-DF2, 0.19 eV (57%) in RPBE. An apparent activation energy of sticking is only a rough measure of the saddle's energy from the gas.", "In 94 random steps of this kind, a second search with two to four times the tries found a path more than 0.1 eV lower, or one with no barrier, in 6, where barriers averaged 1.0 eV. Six slower ones hadn't ended, and neither search can find a mechanism that wasn't among its routes.", "On our structures, mostly of non-metals, VASP's single points repeated 133 of r²SCAN+rVV10's barriers to 0.008 eV on average (1% of their mean size), and 159 reaction energies to 0.012 eV (1%). A finer k-mesh moved such values by under 0.01 eV on average (under 1%), and by 0.17 eV at most.", "Energies are electronic ones, extrapolated to no smearing, with no zero-point, thermal or entropy terms and no spin–orbit coupling. They hold for this slab and coverage, and the slab's size wasn't varied for this case."], "reacting_bonds": {"site_and_mechanism": "OH goes to the Ge atom and H to the Sn atom", "bonds_to_form": ["O145–Ge11", "H146–Sn12"], "bonds_to_break": ["O145–H146"]}, "outcome": "One saddle was found on the path.", "values": [{"quantity": "barrier", "definition": "The energy of the saddle less that of the adsorbed complex. The path itself starts 0.04 eV above the latter, and no barrier between those two was calculated.", "eV": {"r²SCAN+rVV10": 1.18, "HSE06-D3(BJ)": 1.34, "rev-vdW-DF2": 1.21, "RPBE": 1.29}, "agreement": "The slab's 3 methods with dispersion span 0.16 eV, or 14% of r²SCAN+rVV10's value.", "zero_point_term_to_add_eV": {"r²SCAN+rVV10": -0.18}}, {"quantity": "saddle's energy from the gas", "definition": "The energy of the saddle less that of the reactants apart. It's negative where the saddle lies below the gas's level.", "eV": {"r²SCAN+rVV10": 0.51, "HSE06-D3(BJ)": 0.74, "rev-vdW-DF2": 0.7, "RPBE": 1.08}, "agreement": "The slab's 3 methods with dispersion agree on the sign, and span 0.23 eV, or 45% of r²SCAN+rVV10's value. RPBE, without dispersion, has the same sign as r²SCAN+rVV10.", "zero_point_term_to_add_eV": {"r²SCAN+rVV10": -0.08}}, {"quantity": "reverse barrier", "definition": "The energy of the saddle less that of the path's end.", "eV": {"r²SCAN+rVV10": 1.38, "HSE06-D3(BJ)": 1.47, "rev-vdW-DF2": 1.22, "RPBE": 1.32}, "agreement": "The slab's 3 methods with dispersion span 0.25 eV, or 18% of r²SCAN+rVV10's value.", "zero_point_term_to_add_eV": {"r²SCAN+rVV10": -0.05}}, {"quantity": "adsorption energy", "definition": "The energy of the adsorbed complex less that of the reactants apart. It's negative where the gas binds, before it reacts. Only places near the reacting sites were searched.", "eV": {"r²SCAN+rVV10": -0.68, "HSE06-D3(BJ)": -0.6, "rev-vdW-DF2": -0.51, "RPBE": -0.21}, "agreement": "The slab's 3 methods with dispersion agree on the sign, and span 0.17 eV, or 25% of r²SCAN+rVV10's value. RPBE, without dispersion, has the same sign as r²SCAN+rVV10.", "zero_point_term_to_add_eV": {"r²SCAN+rVV10": 0.1}}, {"quantity": "reaction energy", "definition": "The energy of the path's end less that of the reactants apart. It's negative where the step releases energy. The product is the minimum in which this path ends, and may not be the lowest.", "eV": {"r²SCAN+rVV10": -0.87, "HSE06-D3(BJ)": -0.72, "rev-vdW-DF2": -0.52, "RPBE": -0.24}, "agreement": "The slab's 3 methods with dispersion agree on the sign, and span 0.35 eV, or 40% of r²SCAN+rVV10's value. RPBE, without dispersion, has the same sign as r²SCAN+rVV10.", "zero_point_term_to_add_eV": {"r²SCAN+rVV10": -0.04}}], "rate_constants": {"about": "log₁₀ of rates in s⁻¹ over one saddle at one site, by harmonic transition-state theory. Each takes its method's energies, and r²SCAN+rVV10's quantum vibrations of the atoms that the zero-point terms cover, with those under 50 cm⁻¹ raised to that. The spread is that of the methods with dispersion. It isn't the whole error, since tunnelling, other paths, anharmonic motion and the other atoms' entropy are left out. None is given where a barrier is too low for the theory, or from a molecule that the method binds by under 3kT. They haven't been checked against measurements, and aren't rates of growth or etching.", "tables": [{"of": "From the gas over the saddle. It's for a free site and an ideal gas at 1 Torr, and holds while adsorbed molecules mostly desorb again. None is given where they would mostly fill the site.", "rates": [{"celsius": 300, "log10_per_second": {"r²SCAN+rVV10": -1.6, "HSE06-D3(BJ)": -3.7, "rev-vdW-DF2": -3.3, "RPBE": -6.7}, "spread_in_decades": 2.1}, {"celsius": 400, "log10_per_second": {"r²SCAN+rVV10": -1.0, "HSE06-D3(BJ)": -2.8, "rev-vdW-DF2": -2.5, "RPBE": -5.3}, "spread_in_decades": 1.8}, {"celsius": 500, "log10_per_second": {"r²SCAN+rVV10": -0.6, "HSE06-D3(BJ)": -2.1, "rev-vdW-DF2": -1.8, "RPBE": -4.3}, "spread_in_decades": 1.5}]}, {"of": "From the adsorbed complex over the saddle. The molecule can desorb instead, so this doesn't rank gases by how readily they react.", "rates": [{"celsius": 300, "log10_per_second": {"r²SCAN+rVV10": 3.2, "HSE06-D3(BJ)": 1.8, "rev-vdW-DF2": 2.9, "RPBE": null}, "spread_in_decades": 1.4}, {"celsius": 400, "log10_per_second": {"r²SCAN+rVV10": 4.5, "HSE06-D3(BJ)": 3.3, "rev-vdW-DF2": 4.3, "RPBE": null}, "spread_in_decades": 1.2}, {"celsius": 500, "log10_per_second": {"r²SCAN+rVV10": 5.5, "HSE06-D3(BJ)": 4.5, "rev-vdW-DF2": 5.3, "RPBE": null}, "spread_in_decades": 1.0}]}, {"of": "Backwards from the path's end over the saddle.", "rates": [{"celsius": 300, "log10_per_second": {"r²SCAN+rVV10": 0.8, "HSE06-D3(BJ)": 0.1, "rev-vdW-DF2": 2.3, "RPBE": 1.4}, "spread_in_decades": 2.2}, {"celsius": 400, "log10_per_second": {"r²SCAN+rVV10": 2.6, "HSE06-D3(BJ)": 2.0, "rev-vdW-DF2": 3.8, "RPBE": 3.0}, "spread_in_decades": 1.8}, {"celsius": 500, "log10_per_second": {"r²SCAN+rVV10": 3.9, "HSE06-D3(BJ)": 3.4, "rev-vdW-DF2": 5.0, "RPBE": 4.3}, "spread_in_decades": 1.6}]}]}, "states": {"about": "All of these are r²SCAN+rVV10's, unless a key names another method. An atom's number is its place in the cell, and a bonded neighbour is any atom within about 1.3 times the sum of the covalent radii, which at a saddle can be a mere contact. Energies count from the surface before the step, with any arriving gas far away. An imaginary wavenumber is from DFT's curvature along a direction that the optimiser's model gave, so its size is a lower limit. Stiff vibrations are the harmonic ones above 1300 cm⁻¹, of the atoms around the reacting bonds alone. Bader's charges are left out where their basins were doubtful, and on a slab with covalent bonds between like atoms, where their signs can mislead. Löwdin's are on another scale, and are too positive by the electrons that their orbitals miss, as their mean shows. A slab's gap and edges are those of the whole thin slab at its k-points, surface states and underside included, so they aren't the material's own. Those points omit Γ, so they can overstate even the slab's gap, and serve only to compare states. Where a molecule has no bound empty level, its LUMO is a state of its box. The dipole is the whole cell's, and is positive where its positive end is on top.", "in_order": [{"state": "the surface before the step", "is": "a minimum", "bonded_neighbours_Å": {"Ge11": "Ge27 2.43, Ge23 2.43, Sn12 2.74", "Sn12": "Ge24 2.72, Ge28 2.72, Ge11 2.74"}, "loewdin_charges_e": {"Ge11": 0.14, "Sn12": 0.09, "mean of all atoms": 0.03}, "gap_eV": {"r²SCAN+rVV10": 0.74, "HSE06-D3(BJ)": 1.09}, "band_edges_from_the_vacuum_eV": {"r²SCAN+rVV10": {"highest_filled": -5.12, "lowest_empty": -4.38}, "HSE06-D3(BJ)": {"highest_filled": -5.21, "lowest_empty": -4.12}}, "dipole_e_Å": -0.07}, {"state": "the arriving gas", "is": "a molecule of H₂O", "lengths_Å": {"O145–H146": 0.96}, "stiff_vibrations_per_cm": [1642, 3812, 3915], "bonded_neighbours_Å": {"O145": "H146 0.96, H147 0.96", "H146": "O145 0.96"}, "loewdin_charges_e": {"O145": -0.73, "H146": 0.43, "mean of all atoms": 0.04}, "homo_lumo_gap_eV": {"r²SCAN+rVV10": 7.22, "HSE06-D3(BJ)": 7.97}}, {"state": "the adsorbed complex", "is": "a minimum off the path, the lowest that was found with the gas whole, which may lie at another site", "energy_eV": -0.68, "lengths_Å": {"O145–H146": 0.97, "O145–Ge11": 2.21, "H146–Ge11": 2.64}, "stiff_vibrations_per_cm": [1622, 3661, 3748], "bonded_neighbours_Å": {"Ge11": "O145 2.21, Ge27 2.45, Ge23 2.46, Sn12 2.77", "O145": "H147 0.97, H146 0.97, Ge11 2.21", "H146": "O145 0.97"}, "loewdin_charges_e": {"Ge11": 0.22, "O145": -0.59, "H146": 0.44, "mean of all atoms": 0.03}, "gap_eV": {"r²SCAN+rVV10": 0.73, "HSE06-D3(BJ)": 1.08}, "dipole_e_Å": 0.13}, {"state": "the path's start", "is": "a minimum", "energy_eV": -0.63, "lengths_Å": {"O145–Ge11": 2.22, "H146–Sn12": 3.49, "O145–H146": 0.97}}, {"state": "the saddle", "is": "a saddle", "energy_eV": 0.51, "lengths_Å": {"O145–Ge11": 1.93, "H146–Sn12": 1.9, "O145–H146": 1.48}, "angles_deg": {"H146–O145–Ge11": 89, "O145–H146–Sn12": 128}, "imaginary_wavenumber_per_cm": 1159, "stiff_vibrations_per_cm": [3756], "bonded_neighbours_Å": {"Ge11": "O145 1.93, Ge27 2.45, Ge23 2.45, Sn12 2.66", "Sn12": "H146 1.90, Ge24 2.63, Ge28 2.63, Ge11 2.66", "O145": "H147 0.97, Ge11 1.93", "H146": "Sn12 1.90"}, "loewdin_charges_e": {"Ge11": 0.32, "Sn12": 0.12, "O145": -0.65, "H146": 0.14, "mean of all atoms": 0.03}, "gap_eV": {"r²SCAN+rVV10": 0.76, "HSE06-D3(BJ)": 1.11}, "dipole_e_Å": -0.01}, {"state": "the path's end", "is": "a minimum", "energy_eV": -0.87, "lengths_Å": {"O145–Ge11": 1.8, "H146–Sn12": 1.72, "O145–H146": 4.25}, "stiff_vibrations_per_cm": [1849, 3806], "bonded_neighbours_Å": {"Ge11": "O145 1.80, Ge27 2.46, Ge23 2.46, Sn12 2.70", "Sn12": "H146 1.72, Ge28 2.63, Ge24 2.63, Ge11 2.70", "O145": "H147 0.96, Ge11 1.80", "H146": "Sn12 1.72"}, "loewdin_charges_e": {"Ge11": 0.46, "Sn12": 0.32, "O145": -0.71, "H146": -0.07, "mean of all atoms": 0.03}, "gap_eV": {"r²SCAN+rVV10": 0.75, "HSE06-D3(BJ)": 1.1}, "dipole_e_Å": -0.1}]}, "structures": {"about": "Positions in Å of the reacting groups and the atoms that hold them, with the vacuum along +z. The slab is periodic in its plane, so two bonded atoms may be printed a cell apart. The minima and saddles are r²SCAN+rVV10's.", "the path's start": "Ge11 8.83 7.99 15.08; Sn12 11.43 7.99 15.98; Ge23 8.10 5.88 14.06; Ge24 11.92 6.08 14.11; Ge27 8.07 10.13 14.13; Ge28 11.92 9.92 14.13; O145 7.80 7.68 17.02; H146 8.42 7.92 17.73; H147 7.68 6.72 17.08", "the saddle": "Ge11 8.69 7.99 15.13; Sn12 11.31 8.00 15.63; Ge23 8.07 5.85 14.12; Ge24 11.94 5.97 14.08; Ge27 8.06 10.14 14.15; Ge28 11.94 10.04 14.09; O145 8.62 8.00 17.06; H146 10.10 7.93 17.10; H147 8.23 7.19 17.43", "the path's end": "Ge11 8.49 8.00 15.30; Sn12 11.18 8.00 15.55; Ge23 8.09 5.88 14.10; Ge24 11.93 5.97 14.07; Ge27 8.08 10.12 14.13; Ge28 11.93 10.04 14.07; O145 7.66 8.08 16.89; H146 11.90 7.99 17.11; H147 7.60 7.21 17.30"}, "run_times": ["relaxations with the learned potential PET-MAD and D3(BJ) (144 atoms): 32 s on 8 vCPUs (AMD EPYC).", "r²SCAN+rVV10 relaxation in our DFT code, with the learned potential PET-MAD choosing the steps, 6 runs (144 to 147 atoms): 85 to 434 s each on 16 vCPUs (AMD EPYC, Intel Xeon).", "r²SCAN+rVV10 single point in our DFT code, with a search for lower electronic states, 9 runs (144 to 147 atoms): 162 to 827 s each on 16 vCPUs (AMD EPYC, Intel Xeon).", "search for the step's paths with the learned potential PET-MAD and D3(BJ), 2 runs (147 to 161 atoms): 1,193 to 3,265 s each on 16 vCPUs (AMD EPYC).", "r²SCAN+rVV10 relaxation of a molecule in our DFT code, with the learned potential PET-MAD choosing the steps (3 atoms): 17 s on 8 vCPUs (AMD EPYC).", "r²SCAN+rVV10 single point of a molecule in our DFT code, with a search for lower electronic states (3 atoms): 13 s on 8 vCPUs (AMD EPYC).", "r²SCAN+rVV10 search for saddles and their ends in our DFT code, with the learned potential PET-MAD choosing the steps (147 atoms): 1,863 s on 16 vCPUs (AMD EPYC).", "rev-vdW-DF2 single point of a molecule in our DFT code, with a search for lower electronic states (3 atoms): 9 s on 8 vCPUs (AMD EPYC).", "RPBE single point of a molecule in our DFT code, with a search for lower electronic states (3 atoms): 5 s on 8 vCPUs (AMD EPYC).", "HSE06-D3(BJ) single point of a molecule in our DFT code, with a search for lower electronic states (3 atoms): 10 s on 8 vCPUs (AMD EPYC).", "rev-vdW-DF2 single point in our DFT code, with a search for lower electronic states (144 atoms): 665 s on 16 vCPUs (Intel Xeon).", "RPBE single point in our DFT code, with a search for lower electronic states (144 atoms): 289 s on 16 vCPUs (Intel Xeon 6975P-C).", "HSE06-D3(BJ) single point in our DFT code, with a search for lower electronic states (144 atoms): 47 s on one H100.", "rev-vdW-DF2 single points on 3 structures in our DFT code, with a search for lower electronic states (147 atoms): 1,133 s on 16 vCPUs (Intel Xeon).", "RPBE single points on 3 structures in our DFT code, with a search for lower electronic states (147 atoms): 537 s on 16 vCPUs (AMD EPYC).", "HSE06-D3(BJ) single points on 3 structures in our DFT code, with a search for lower electronic states (147 atoms): 149 s on one H100.", "r²SCAN+rVV10 force constants by finite differences in our DFT code, 4 runs (144 to 147 atoms): 1,251 to 1,717 s each on 16 vCPUs (AMD EPYC, Intel Xeon).", "r²SCAN+rVV10 force constants by finite differences in our DFT code (3 atoms): 33 s on 8 vCPUs (AMD EPYC)."]}